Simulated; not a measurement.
{"formula": "Sc4Mg5Zr4", "space_group": "I4/m", "property": "magnetic ordering temperature, exchange couplings and magnons", "method": {"name": "r²SCAN linear response, with a classical Monte Carlo", "program": "The DFT code and UppASD 6.0.2"}, "notes": ["The spins are turned slightly, with all the electrons free to relax, and the energy is mapped on E = −Σ J e·e over pairs of unit vectors, so a positive J favours parallel spins.", "The model leaves out anisotropy, which can hold a collinear order against a small gain.", "The Curie–Weiss temperature is much rougher than an ordering temperature, and can have the wrong sign where couplings compete.", "A coupling's neighbours are the number of such pairs that an atom of its first site has, on average.", "The remaining notes are on the crystal's structure and ground state.", "r²SCAN can give a metal moments that are too large, or that the real one lacks, and can choose the wrong order."], "caution": "Some of these results are doubtful; see the notes after them.", "values": {"curie_temperature_K": null, "mean_field_temperature_K": null, "curie_weiss_temperature_K": 290, "model_keeps_the_order": false, "magnon_bandwidth_meV": null, "mean_spins_with_what_they_induce_μB": {"Sc": 0.85}, "chief_couplings": [{"pair": "Sc–Sc", "distance_Å": 3.26, "neighbours": 2, "J_meV": 24.0}, {"pair": "Sc–Sc", "distance_Å": 3.34, "neighbours": 2, "J_meV": 17.2}, {"pair": "Sc–Sc", "distance_Å": 5.51, "neighbours": 2, "J_meV": 1.8}, {"pair": "Sc–Sc", "distance_Å": 5.73, "neighbours": 2, "J_meV": -3.9}, {"pair": "Sc–Sc", "distance_Å": 6.44, "neighbours": 4, "J_meV": 1.2}, {"pair": "Sc–Sc", "distance_Å": 6.67, "neighbours": 2, "J_meV": -4.5}, {"pair": "Sc–Sc", "distance_Å": 8.8, "neighbours": 2, "J_meV": 2.0}]}, "structure": {"cell": {"a": 13.531, "c": 3.336}, "sites": [["Sc", "8h", 0.1467, 0.248, 0], ["Mg", "2a", 0, 0, 0], ["Mg", "8h", 0.3209, 0.4517, 0], ["Zr", "8h", 0.0503, 0.6249, 0]], "relaxed_in": "r²SCAN", "starting_structure": "a calculated one from the Alexandria database"}, "ground_state": {"method": "r²SCAN", "program": "dft", "energy_above_hull_meV_per_atom": 67, "magnetic_order": "ferromagnetic", "kind_of_order_is_decided_in_this_method": false}, "notes_on_the_results": {"notes": ["In this calculation it is a metal. The moment on Zr (0.13 μB) counts as induced, and not as a spin. Induced moments are by Hirshfeld's partitioning.", "All of one atom's couplings add up to: Sc +75.0 meV. The model fades them out between 12 and 24 Å, and each sum is of the faded ones, though the chief couplings are given whole.", "Cooled in UppASD, the model ends in a spiral or canted state, 2.4 meV per spin below this order. That gain is 6.0% of the cooled state's energy. In that state the Sc–Sc pairs at 6.44 Å that are parallel in this order have a mean cosine of +0.06, and the Sc–Sc pairs at 9.71 Å that are parallel in this order have a mean cosine of +0.05.", "In a classical Monte Carlo (UppASD) the cooled state orders at 139 K, against 310 K in mean field. Since that state isn't the collinear order that was calculated, neither of its temperatures is given as a value. Couplings from small turns may not hold so far from the calculated order, so they suggest only that turning some spins would lower it. Moments this small change their size as they turn, which the model leaves out, so the temperatures may be wrong by a factor of two or more.", "The response is on a k-mesh of 320 points, with a smearing of 0.1 eV.", "A metal's distant couplings converge slowly. In our test on 142 metals of up to 16 atoms, by the force theorem, a k-mesh 1.5 times as fine, with the couplings faded out by 36 Å, changed the mean-field temperature by a median 1%. It changed those stiffnesses and magnon speeds that we would give as values by a median 3%, and one in ten by over 14%, and it reversed the order's stability against small turns in 9 of the metals.", "The remaining notes are on the crystal's structure and ground state.", "The magnetic order is undecided, since the lowest states are too close to rank with confidence."]}, "run_times": {"this_property": ["r²SCAN single point (13 atoms, 81 k-points, spin-polarised, light settings): 30 s on 4 vCPUs (Intel Xeon).", "r²SCAN single point with exchange couplings (13 atoms, 320 k-points, spin-polarised): 21 min on 16 vCPUs (Intel Xeon).", "UppASD, classical Heisenberg Monte Carlo temperature scan with the model's ground state (4 spins and 1,508 couplings per cell, supercells of some thousands of spins): 8.1 min on 2 vCPUs (AMD EPYC).", "Together these used 5.8 vCPU-hours."]}}